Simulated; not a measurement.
{"formula": "RbSrInCl6", "space_group": "P-31c", "property": "spin–orbit splittings at the band edges", "method": {"name": "r²SCAN with spin–orbit coupling", "program": "dft", "known_error": "In our tests on 11 semiconductors with no atom heavier than tellurium, r²SCAN's split-off energies were typically 5% under the measured ones (in Carrier and Wei, arXiv:cond-mat/0403409), while its gaps are usually too narrow, and its spin splittings have had only one test against measurement (Sakano et al., arXiv:1205.3005)."}, "notes": ["The bands, and so the gap, were made self-consistent with spin–orbit coupling, with no atom moved.", "The crystal has an inversion, which with time reversal keeps every level twofold, so no band's spins are split.", "Coordinates of k are in the reciprocal axes of the conventional cell.", "The remaining notes are on the crystal's structure and ground state.", "The gap of a halide in r²SCAN+rVV10 is typically 25 to 35% too narrow, by our tests."], "structure": {"cell": {"a": 7.173, "c": 13.161}, "sites": [["Rb", "2b", 0, 0, 0], ["Sr", "2c", "1/3", "2/3", 0.25], ["In", "2d", "2/3", "1/3", 0.25], ["Cl", "12i", 0.0374, 0.3901, 0.6375]], "relaxed_in": "r²SCAN+rVV10", "starting_structure": "a calculated one from the Alexandria database"}, "values": {"r²SCAN_gap_without_the_coupling_eV": 4.52, "r²SCAN_gap_with_the_coupling_eV": 4.52, "valence_top_at": "near k = (0.5, −0.25, 0.33)", "conduction_bottom_at": "Γ", "valence_spin_splitting_meV": 0, "valence_spin_splitting_coefficient_α_eV_Å": 0, "conduction_spin_splitting_meV": 0, "conduction_spin_splitting_coefficient_α_eV_Å": 0}, "ground_state": {"method": "r²SCAN+rVV10", "program": "dft", "energy_above_hull_meV_per_atom": 52, "magnetic_order": "none"}, "notes_on_the_results": {"notes": ["Without the coupling, neither edge is a threefold level that lies clear of the other bands, so no split-off energy is given."]}, "run_times": {"this_property": ["r²SCAN single point, 2 runs (18 atoms): 23 s (32 k-points) and 24 s (75 k-points) on 4 vCPUs (Intel Xeon).", "r²SCAN single point with band energies, 2 runs (18 atoms, 32 k-points): 13 s (bands at 25 k-points) and 15 s (bands at 24 k-points) on 16 vCPUs (Intel Xeon).", "r²SCAN+SOC single point with band energies (18 atoms, 32 k-points, with a search for the band edges over many further k-points): 20 s on 16 vCPUs (Intel Xeon).", "Together these used 16 vCPU-minutes."]}}